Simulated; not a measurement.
{"title": "Diffusion of Na through Ni₂Al₃, by Al vacancies", "series": ["Guests in Ni₂Al₃, on the Al site", "Na in intermetallic compounds, on a host atom's site"], "method": "Plane-wave PAW DFT in our DFT code, in a neutral periodic cell of the ideal crystal, of fixed size, at 0 K, with no zero-point energy or spin–orbit coupling. The learned potential PET-MAD-S 1.6 proposed starting structures, and gives none of the values. r²SCAN relaxed them with quicker settings: a 2×2×2 k-mesh, a smearing of 0.2 eV, coarser grids, larger cores for a host's late metals, and plane waves that fade out around 390 eV. r²SCAN's energies are single points at those structures, on a 6×6×6 mesh (interpolated from a coarser one) with that cutoff at 510 eV and a search for lower electronic and magnetic states, and are extrapolated from a smearing of 0.1 eV to none. PBEsol, RPBE and optB86b-vdW gave single points on the coarse mesh, with spin only where r²SCAN has moments and with those structures stretched to each one's own lattice, and take r²SCAN's correction for the mesh.", "search": "The potential found 25 forms and tried 76 paths between them. r²SCAN then made 18 relaxations, screened the saddles that could matter by single points, and made 6 climbing-image elastic bands, from bent starts. No saddle's vibrations were calculated. The search allows one vacancy, within 5.2 Å of the guest, and at most one host atom on a wrong site, so it leaves out clusters of vacancies. This is diffusion through the perfect lattice, while in a real film grain boundaries are often much faster.", "definitions": "The migration barrier is the highest saddle of the lowest path found on which the guest can travel without end, over the defect's lowest form. The pair has to travel as a whole, so the vacancy must also get round the guest, or leave it and come back. A binding energy is positive where the two attract. The activation energies are the highest saddle over the lone guest on its site, with and without the cost of making the vacancy, and hold at low temperature while few guests are paired. But where a vacancy costs less than the binding energy, most guests on these sites are paired in equilibrium, so the one with equilibrium vacancies counts from the pair, and equals the migration barrier. Clusters aren't allowed for. A guest that prefers another sort of site has to pay that difference too. A removed host atom goes to a reservoir at either of two limits. Each is where the host meets that pure element (face-centred cubic Ni; face-centred cubic Al) or, if that comes first, where the other element's vacancies cost nothing. Each method has its own limits, which are named as in r²SCAN. These are outer bounds, which ignore antisites, the host's other compounds and any that the guest would form. A relaxation volume is by how much the defect would swell the crystal at a fixed shape (which the bulk modulus also assumes), and directions are on the conventional cell's three axes.", "known_errors": "Against measurements, the main method's activation energies with equilibrium vacancies, taken at a pure element's chemical potential or midway between the two and not at these records' narrower limits, were 51% off on average (2.25 eV, and at worst 101% too high, for Mo in MoSi₂) for 10 cases in TiC, ZrC, NbC, NiAl, MoSi₂, TiSi₂, CoSi₂ and TiN, and 9 were too high. That misses our mark for the values. The other functionals erred alike. The cell's size and the search's limits explain a part. The rest, which wasn't tested, is probably that real samples are off stoichiometry, and diffuse by clusters of defects or along boundaries. So diffusion in a real film may be many decades faster. The barrier wasn't checked apart from the other terms. In tests, a final mesh 1.6 times as dense moved 9 barriers by 0.01 eV on average (0.4% of their size, and 0.03 eV at most), and 21 vacancies' formation energies by 0.03 eV on average (1.4% of their size, and 0.13 eV at most). Cells of twice the size moved 14 barriers by 0.09 eV on average (3.0% of their size, and 0.39 eV at most), and 12 vacancies' formation energies by 0.07 eV on average (2.3% of their size, and 0.29 eV at most). VASP in our DFT code's place moved 7 barriers by 0.01 eV on average (0.3% of their size, and 0.02 eV at most), and 4 vacancies' formation energies by 0.01 eV on average (0.3% of their size, and 0.02 eV at most). The search can miss a lower path or form. Of 53 routes that a test searched again, twice as hard and with other potentials, 4 ended with a saddle or a resting form over 0.1 eV lower, and 2 with one that much higher, by up to 23% of the barrier. Binding energies are less sure in proportion. The denser mesh moved 7 of them by 0.03 eV on average (9% of their size, and 0.06 eV at most), and the larger cells moved 10 by 0.04 eV (10%, and 0.14 eV at most).", "doubts": ["Some of these results are doubtful; see the notes after them."], "host": {"name": "Ni₂Al₃", "structure": "Ni₂Al₃ type", "space_group": "P-3m1 (164)", "r²SCAN lattice constants, Å": [4.005, 4.005, 4.869], "r²SCAN bulk modulus, GPa": 145, "supercell": "90 sites, at least 11.96 Å from their images", "formation energy, eV per atom": {"r²SCAN": -0.64, "PBEsol": -0.62, "RPBE": -0.6, "optB86b-vdW": -0.62}, "r²SCAN mean Bader charges, e": {"Ni": -2.75, "Al": 1.83}, "r²SCAN chemical potentials, in eV from the pure elements'": {"Ni-rich": {"Ni": 0.0, "Al": -1.06}, "Al-rich": {"Ni": -1.6, "Al": 0.0}}}, "values": {"migration barrier, eV": {"r²SCAN": 2.2, "PBEsol": 1.99, "RPBE": 1.97, "optB86b-vdW": 1.85}, "vacancy's formation energy, eV": {"against pure Al": {"r²SCAN": 3.22, "PBEsol": 3.15, "RPBE": 2.77, "optB86b-vdW": 2.96}, "Ni-rich": {"r²SCAN": 2.15, "PBEsol": 2.12, "RPBE": 1.78, "optB86b-vdW": 1.93}, "Al-rich": {"r²SCAN": 3.22, "PBEsol": 3.15, "RPBE": 2.77, "optB86b-vdW": 2.96}}, "activation energy with equilibrium vacancies, eV": {"Ni-rich": {"r²SCAN": 2.92, "PBEsol": 2.69, "RPBE": 2.43, "optB86b-vdW": 2.52}, "Al-rich": {"r²SCAN": 3.98, "PBEsol": 3.73, "RPBE": 3.42, "optB86b-vdW": 3.55}}, "binding energy of the lowest pair, eV": {"r²SCAN": 1.43, "PBEsol": 1.42, "RPBE": 1.33, "optB86b-vdW": 1.26}, "activation energy at a fixed concentration of vacancies, eV": {"r²SCAN": 0.77, "PBEsol": 0.58, "RPBE": 0.65, "optB86b-vdW": 0.59}, "the path's highest hop that moves the guest": {"in which": "an atom of Al moves 2.4 Å and the guest moves 1.09 Å", "its top over the lowest pair, eV": {"r²SCAN": 1.78, "PBEsol": 1.63, "RPBE": 1.6, "optB86b-vdW": 1.5}}, "directions": "That barrier is for travel within the (0 0 1) plane or any equivalent. A vacancy that goes further than 5.2 Å from the guest wasn't tried, and might open more directions at that barrier.", "migration barrier in all three dimensions (an upper bound), eV": {"r²SCAN": 2.5, "PBEsol": 2.35, "RPBE": 2.24, "optB86b-vdW": 2.16}, "agreement": "r²SCAN, PBEsol, RPBE and optB86b-vdW put the migration barrier from 1.85 to 2.20 eV, a spread of 16% of r²SCAN's value."}, "rates": {"about": "Each is log₁₀ of a rate in s⁻¹, as ν exp(−E/kT) with that functional's energy. ν is 4.6 THz, the frequency in a sine-shaped well of the limiting hop's r²SCAN height, length and mass. That leaves out the entropy and the number of equivalent hops, which can add two or more decades, and an error of 0.1 eV is 0.75 decades at 400 °C.", "one pair's passages over the highest saddle": {"100 °C": {"r²SCAN": -17.1, "PBEsol": -14.3, "RPBE": -14.0, "optB86b-vdW": -12.3}, "400 °C": {"r²SCAN": -3.8, "PBEsol": -2.3, "RPBE": -2.1, "optB86b-vdW": -1.2}, "800 °C": {"r²SCAN": 2.3, "PBEsol": 3.3, "RPBE": 3.4, "optB86b-vdW": 4.0}}}, "the lowest form, in r²SCAN": {"form": "The guest lies off the sites, 1.39 Å from the nearest. Empty or shared sites: Al (1.4 Å from the guest), Al (1.4 Å from the guest), Ni (1.7 Å from the guest). An atom of Ni (3.3 Å from the guest) lies off the sites, 2.47 Å from an atom of Al.", "guest's nearest atoms' distances, Å": {"Ni": [2.64, 3.19, 3.32], "Al": [3.06, 3.06, 3.07, 3.07, 3.3, 3.3, 3.34, 3.34]}, "guest's Bader charge, e": 0.8, "guest's Bader volume, Å³": 9.1, "guest's moment, μB": 0.0, "relaxation volume, Å³": -0.5, "atoms around the guest (x y z from it, Å)": "Ni 1.25 -0.72 2.21; Al -0.81 -1.85 -2.29; Al 1.20 1.63 -2.29; Al -2.94 -0.74 -0.44; Al -0.83 2.92 -0.44; Ni 1.20 -0.69 -2.87; Al 1.21 -2.90 0.99; Al 3.12 0.41 0.99; Ni -2.86 1.65 0.34; Al 1.16 1.62 2.68; Al -0.82 -1.82 2.68; Ni -0.86 2.77 1.96; Ni -2.83 -0.63 1.96"}, "the highest saddle, in r²SCAN": {"on a hop in which": "an atom of Al moves 2.41 Å", "that atom's nearest atoms' distances, Å": {"Ni": [2.24, 2.24]}, "guest's nearest atoms' distances, Å": {"Ni": [2.51, 2.61, 2.62, 2.66, 2.68], "Al": [2.76, 2.79, 2.81, 2.94, 2.94, 2.96]}, "guest's Bader charge, e": 0.73, "guest's Bader volume, Å³": 7.3, "guest's moment, μB": 0.0, "relaxation volume, Å³": 5.0, "atoms around the guest (x y z from it, Å)": "Ni 0.01 -0.03 2.51; Ni 0.01 -0.04 -2.61; Ni -2.04 1.17 -1.17; Ni 2.09 1.17 -1.15; Ni 0.00 -2.42 -1.15; Al 2.11 1.17 1.35; Al 0.00 -2.44 1.34; Al -2.22 1.14 1.29; Al -2.00 -1.17 -1.80; Al 0.01 2.27 -1.87; Al 2.00 -1.18 -1.84"}, "path": {"about": "Energies here are r²SCAN's with the quicker settings, over form A, which is the lowest with the final ones. These hops can be repeated without end, and each round advances the guest by 2.0 Å along [0 1 0] on average.", "forms": {"A": {"energy, eV": 0.0, "form": "The guest lies off the sites, 1.39 Å from the nearest. Empty or shared sites: Al (1.4 Å from the guest), Al (1.4 Å from the guest), Ni (1.7 Å from the guest). An atom of Ni (3.3 Å from the guest) lies off the sites, 2.47 Å from an atom of Al."}, "B": {"energy, eV": 0.71, "form": "The guest lies off the sites, 1.19 Å from the nearest. Empty sites: Al (1.2 Å from the guest), Al (1.5 Å from the guest)."}, "C": {"energy, eV": 1.64, "form": "The guest is on a site of Al, 0.14 Å from its centre. Empty site: Al (4.0 Å from the guest)."}, "D": {"energy, eV": 1.57, "form": "The guest is on a site of Al, 0.1 Å from its centre. Empty site: Al (4.8 Å from the guest)."}}, "hops": [{"from": "A", "to": "B", "in which": "an atom of Ni moves 3.01 Å", "top, eV": 2.17}, {"from": "B", "to": "C", "in which": "an atom of Al moves 2.4 Å and the guest moves 1.09 Å", "top, eV": 1.84}, {"from": "C", "to": "D", "in which": "an atom of Al moves 2.41 Å", "top, eV": 2.27}, {"from": "D", "to": "C", "in which": "an atom of Al moves 2.41 Å", "top, eV": 2.27}, {"from": "C", "to": "B", "in which": "an atom of Al moves 2.4 Å and the guest moves 1.09 Å", "top, eV": 1.84}, {"from": "B", "to": "A", "in which": "an atom of Ni moves 3.01 Å", "top, eV": 2.17}]}, "notes_on_the_results": {"doubts": ["A host atom's hop limits the path, and atoms can take wrong sites well under its top. Cycles with two host atoms on wrong sites weren't tried, so the barrier is an upper bound.", "The host's atoms are arranged otherwise in the lowest pair than round the lone vacancy. The other methods take r²SCAN's choice for each, which may itself make their binding energies differ."]}, "run_times": ["r²SCAN relaxation of the perfect supercell, in our DFT code (90 atoms): 26 s on 16 vCPUs (AMD EPYC).", "r²SCAN single points at the full cutoff, on the fine mesh with a search for lower electronic states, and on the coarse mesh, in our DFT code, 9 runs (89 to 90 atoms): 25 to 40 s each on one H100.", "single points in PBEsol, RPBE, optB86b-vdW, in our DFT code, 4 runs (89 to 90 atoms): 9 to 27 s each on one H100.", "relaxations of a reference crystal or molecule in each functional, in our DFT code, 8 runs (1 to 5 atoms): 6 to 34 s each on 8 vCPUs (AMD EPYC, Intel Xeon).", "a search for forms and paths with the learned potential PET-MAD-S 1.6, which only proposes structures (89 atoms): 954 s on 8 vCPUs (AMD EPYC).", "a stretch of the search for the lowest path, which is many r²SCAN relaxations and elastic bands, in our DFT code (89 atoms): 75 s on one H100.", "a search for single sites' forms with the learned potential PET-MAD-S 1.6, which only proposes structures, 2 runs (89 to 90 atoms): 146 to 449 s each on 4 vCPUs (AMD EPYC).", "r²SCAN relaxations of one site, in our DFT code, 2 runs (89 to 90 atoms): 60 to 208 s each on 8 vCPUs (AMD EPYC, AMD EPYC 9755)."]}